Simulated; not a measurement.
{"material": "amorphous Si₈₄Ca₉B₇ oxide", "family": "silicate glasses and oxynitrides", "design": {"base": "Si", "second": "Ca", "second_percent": 9, "third": "B", "third_percent": 7, "fourth": null, "fourth_percent": 0, "nitrogen": 0}, "nominal_atomic_percent": {"B": 2.43, "Ca": 3.13, "O": 65.22, "Si": 29.22}, "method": "One cell of this glass, which learned potentials quenched from the melt and DFT then relaxed. One cell's values scatter about the glass's. Springs kept the hot anions from pairing. So fast a quench leaves more disorder than a real glass has, and the composition may really crystallise or unmix. VASP then calculated the cells in r²SCAN+rVV10 at one k-point, without spin. A cell counts as relaxed if no force is over 0.15 eV/Å. A learned potential proposes how the ions follow a strain or a field, and directions in which it slides are pinned. That can leave one cell's modulus a fifth too high. The moduli are Voigt's averages, an upper bound. Neighbours are counted within 1.32 times the cation's usual distance to its three nearest anions, and their means are over the cations. The mean bond length averages each kind of bond's median. The formation energy is from the elements' crystals and molecules, whose runs had their own cutoff and k-meshes, with no correction. The electrons' responses are plain r²SCAN's. The spectrum is of independent electrons on a finer mesh, with the empty bands raised by HSE06's shift. Tauc's line is fitted where α is 30,000 to 200,000 per cm, and no gap is given where it ends well below the cells' lowest transitions. The index is at 633 nm, from ε∞ in a finite field, with that spectrum's dispersion.", "check_against_measurements": {"summary": "Against measurements on dense films and bulk glasses of oxides and oxynitrides, this method's mean error, and its root-mean-square error in a change, were: density 1% low and 5% (45 cases); Young's modulus 18% low and 21% (29 cases); index 1% high and 3% (34 cases); dielectric constant κ 3% low and 37% (76 cases); Tauc gap 13% low and 23% (31 cases, and 1 with no value). Over amorphous materials of all sorts, they were 1% high and 2% for 50 bond lengths, and 1% high and 13% for 53 coordination numbers. No formation energy or thermal conductivity was compared.", "properties": {"density": {"bar": "met", "least_change_taken_as_resolved": "12%"}, "Young's modulus": {"bar": "missed, with an error in a change of 21% (23% among films), against a bar of 11% and 64% for predicting no change", "least_change_taken_as_resolved": "26%"}, "refractive index": {"bar": "missed, with an error in a change of 4.1% among films, against a bar of 3.5% and 19% for predicting no change", "least_change_taken_as_resolved": "7%"}, "dielectric constant κ": {"bar": "missed, with an error in a change of 37% (45% among films), against a bar of 15% and 90% for predicting no change", "least_change_taken_as_resolved": "57%"}, "Tauc gap": {"bar": "missed, with an error in a change of 23%, against a bar of 9% and 39% for predicting no change", "least_change_taken_as_resolved": "26%"}, "mean bond length": {"bar": "missed, with an error in a change of 2.7% among films, against a bar of 2% and 22% for predicting no change", "least_change_taken_as_resolved": "4%"}, "mean coordination number": {"bar": "missed, with an error in a change of 13% (15% among films), against a bar of 10% and 69% for predicting no change", "least_change_taken_as_resolved": "17%"}}}, "atoms_in_the_cell": {"B": 2, "Ca": 3, "O": 64, "Si": 29}, "density_g_per_cm3": 2.172, "youngs_modulus_gpa": 50.102, "mean_coordination": 4.029, "mean_bond_length_angstrom": 1.692, "formation_energy_ev_per_atom": -2.984, "static_dielectric_constant": 4.788, "refractive_index": 1.465, "tauc_gap_ev": 7.496, "bulk_modulus_gpa": 33.595, "shear_modulus_gpa": 20.018, "electronic_dielectric_constant": 2.122, "hse06_gap_between_levels_at_gamma_ev": 5.964, "failures": [], "structure_from_the_learned_potential": {"cubic_cell_side_angstrom": 11.471, "positions_angstrom": {"B": [[2.575, 8.707, 7.807], [7.431, 3.243, 0.373]], "Ca": [[2.432, 0.996, 7.822], [5.079, 2.873, 9.971], [7.148, 10.601, 3.465]], "O": [[1.895, 10.76, 4.673], [5.151, 10.259, 10.259], [4.447, 5.041, 2.132], [3.419, 3.494, 0.291], [5.259, 11.427, 3.062], [0.263, 9.361, 10.897], [3.067, 5.633, 7.112], [8.598, 10.823, 0.642], [5.553, 6.107, 8.07], [11.239, 4.643, 4.039], [2.541, 6.81, 2.609], [3.583, 11.03, 6.681], [2.193, 8.832, 6.506], [3.894, 1.038, 9.586], [0.863, 0.093, 9.643], [8.646, 10.043, 6.363], [8.006, 5.723, 8.857], [7.14, 6.488, 1.419], [8.973, 0.133, 3.625], [4.774, 7.595, 1.353], [4.869, 7.114, 5.831], [7.159, 9.0, 1.533], [6.364, 9.347, 5.553], [6.051, 7.889, 3.559], [11.193, 6.865, 10.188], [9.111, 1.233, 6.794], [1.621, 9.245, 2.543], [4.277, 2.369, 2.51], [8.178, 4.108, 1.206], [9.539, 8.3, 0.34], [10.07, 4.546, 10.048], [9.839, 0.833, 10.435], [10.829, 2.033, 3.96], [5.933, 3.364, 0.607], [1.843, 9.295, 8.797], [7.879, 1.89, 0.544], [7.533, 9.163, 10.36], [4.538, 0.638, 0.589], [0.445, 7.375, 1.126], [3.677, 7.953, 8.144], [2.391, 3.093, 7.423], [3.942, 9.225, 4.592], [11.065, 1.922, 8.431], [8.843, 3.41, 8.078], [0.822, 5.112, 8.499], [1.023, 4.612, 11.012], [3.1, 6.094, 0.118], [2.719, 10.472, 11.017], [3.206, 4.503, 9.464], [9.404, 6.274, 4.94], [10.817, 11.285, 5.474], [7.517, 3.608, 10.357], [7.547, 7.772, 7.311], [8.902, 3.677, 4.87], [10.915, 3.241, 6.308], [7.295, 0.306, 10.0], [7.365, 5.225, 3.594], [2.657, 0.242, 2.344], [0.134, 7.246, 3.667], [7.323, 5.352, 6.29], [10.331, 10.879, 8.149], [0.077, 11.289, 2.898], [6.63, 10.108, 8.071], [9.605, 5.951, 2.383]], "Si": [[7.314, 9.301, 6.87], [4.049, 11.369, 10.712], [10.507, 6.068, 3.741], [8.258, 9.276, 0.332], [8.399, 0.663, 11.169], [4.581, 3.551, 1.487], [9.733, 11.198, 6.653], [1.45, 10.103, 10.119], [1.191, 7.712, 2.518], [2.954, 10.034, 5.645], [5.24, 8.358, 4.884], [10.471, 0.431, 3.952], [9.961, 2.499, 7.372], [6.626, 10.325, 9.656], [2.3, 4.52, 8.026], [7.116, 6.251, 7.625], [4.212, 0.731, 2.207], [3.71, 6.394, 1.587], [10.507, 3.374, 4.742], [10.83, 0.529, 9.22], [8.09, 5.387, 2.131], [2.632, 4.683, 10.977], [0.022, 5.292, 9.907], [4.249, 6.702, 7.279], [11.071, 7.963, 11.371], [8.209, 5.138, 4.972], [6.255, 7.708, 1.963], [8.612, 4.319, 9.397], [1.59, 10.775, 3.095]]}}, "structure_relaxed_by_dft": {"cubic_cell_side_angstrom": 11.483, "positions_angstrom": {"B": [[2.583, 8.725, 7.809], [7.427, 3.255, 0.368]], "Ca": [[2.45, 0.993, 7.823], [5.083, 2.88, 9.975], [7.166, 10.605, 3.465]], "O": [[1.945, 10.825, 4.693], [5.153, 10.272, 10.256], [4.451, 5.049, 2.122], [3.427, 3.494, 0.286], [5.277, 11.424, 3.057], [0.253, 9.369, 10.873], [3.084, 5.609, 7.121], [8.589, 10.838, 0.64], [5.564, 6.118, 8.083], [11.227, 4.637, 4.026], [2.538, 6.807, 2.603], [3.634, 11.027, 6.716], [2.209, 8.865, 6.502], [3.893, 1.042, 9.595], [0.865, 0.107, 9.653], [8.667, 10.047, 6.378], [8.026, 5.728, 8.857], [7.139, 6.501, 1.411], [9.012, 0.072, 3.654], [4.769, 7.611, 1.353], [4.872, 7.128, 5.843], [7.159, 9.011, 1.53], [6.383, 9.345, 5.558], [6.059, 7.897, 3.559], [11.186, 6.857, 10.222], [9.126, 1.232, 6.785], [1.646, 9.25, 2.601], [4.291, 2.361, 2.504], [8.179, 4.125, 1.196], [9.548, 8.321, 0.346], [10.079, 4.53, 10.045], [9.85, 0.844, 10.461], [10.83, 2.017, 4.002], [5.932, 3.369, 0.599], [1.866, 9.342, 8.793], [7.874, 1.897, 0.538], [7.536, 9.174, 10.367], [4.561, 0.635, 0.581], [0.453, 7.425, 1.133], [3.661, 7.939, 8.151], [2.335, 3.079, 7.43], [3.963, 9.248, 4.598], [11.061, 1.934, 8.443], [8.828, 3.4, 8.085], [0.822, 5.13, 8.514], [1.018, 4.608, 11.028], [3.103, 6.093, 0.106], [2.719, 10.491, 11.03], [3.195, 4.486, 9.468], [9.402, 6.274, 4.941], [10.858, 11.282, 5.508], [7.513, 3.617, 10.364], [7.561, 7.781, 7.321], [8.893, 3.678, 4.866], [10.9, 3.274, 6.322], [7.307, 0.304, 10.002], [7.361, 5.237, 3.59], [2.68, 0.23, 2.331], [0.131, 7.247, 3.674], [7.322, 5.359, 6.295], [10.326, 10.902, 8.18], [0.107, 11.301, 2.928], [6.64, 10.124, 8.07], [9.601, 5.975, 2.384]], "Si": [[7.331, 9.308, 6.877], [4.053, 11.382, 10.72], [10.509, 6.074, 3.744], [8.26, 9.287, 0.33], [8.403, 0.671, 11.179], [4.587, 3.553, 1.487], [9.75, 11.205, 6.671], [1.451, 10.124, 10.122], [1.196, 7.722, 2.535], [2.987, 10.061, 5.655], [5.251, 8.364, 4.889], [10.504, 0.411, 3.982], [9.959, 2.506, 7.379], [6.632, 10.337, 9.658], [2.288, 4.513, 8.032], [7.126, 6.258, 7.634], [4.232, 0.728, 2.199], [3.709, 6.4, 1.577], [10.5, 3.376, 4.75], [10.841, 0.546, 9.243], [8.09, 5.399, 2.126], [2.627, 4.676, 10.984], [0.015, 5.289, 9.923], [4.254, 6.692, 7.289], [11.079, 7.978, 11.382], [8.201, 5.141, 4.973], [6.253, 7.718, 1.96], [8.613, 4.318, 9.402], [1.621, 10.791, 3.116]]}}, "run_times": ["melt and quench on the learned potential PET-MAD-S 1.6 (with VASP's single points, to correct its pressure), 6 runs (98 to 101 atoms): 6,092 to 7,517 s each on 4 vCPUs (AMD EPYC).", "r²SCAN+rVV10 relaxation in VASP, 6 runs (98 to 101 atoms): 353 to 697 s each on 16 vCPUs (AMD EPYC).", "r²SCAN response to a field in VASP, 4 runs (98 to 101 atoms): 986 to 2,125 s each on 16 vCPUs (AMD EPYC, Intel Xeon).", "r²SCAN+rVV10 force constants in VASP, 4 runs (98 to 101 atoms): 463 to 660 s each on 16 vCPUs (AMD EPYC, Intel Xeon).", "r²SCAN+rVV10 elastic constants in VASP, 6 runs (98 to 101 atoms): 767 to 1,673 s each on 16 vCPUs (AMD EPYC, Intel Xeon).", "HSE06 levels in VASP, 4 runs (98 to 101 atoms): 127 to 193 s each on 16 vCPUs (AMD EPYC, Intel Xeon).", "r²SCAN optical spectrum in VASP, 4 runs (98 to 101 atoms): 477 to 754 s each on 16 vCPUs (AMD EPYC).", "r²SCAN response to a field in VASP (again, by damped steps, as the Born charges had missed their sum rule) (98 atoms): 1,098 s on 16 vCPUs (Intel Xeon)."]}